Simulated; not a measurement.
{"material": "amorphous Sn₃₇Ga₃₅In₂₈ oxide", "family": "amorphous oxide semiconductors", "design": {"base": "In", "second": "Sn", "second_percent": 37, "third": "Ga", "third_percent": 35, "fourth": null, "fourth_percent": 0}, "nominal_atomic_percent": {"Ga": 13.04, "In": 10.43, "O": 62.76, "Sn": 13.78}, "method": "One cell of this glass, which learned potentials quenched from the melt and DFT then relaxed. One cell's values scatter about the glass's. Springs kept the hot anions from pairing. So fast a quench leaves more disorder than a real glass has, and the composition may really crystallise or unmix. VASP then calculated the cells in r²SCAN+rVV10 at one k-point, without spin. A cell counts as relaxed if no force is over 0.15 eV/Å. A learned potential proposes how the ions follow a strain or a field, and directions in which it slides are pinned. That can leave one cell's modulus a fifth too high. The moduli are Voigt's averages, an upper bound. Neighbours are counted within 1.32 times the cation's usual distance to its three nearest anions, and their means are over the cations. The mean bond length averages each kind of bond's median. The formation energy is from the elements' crystals and molecules, whose runs had their own cutoff and k-meshes, with no correction. The electrons' responses are plain r²SCAN's. ε∞ is from our DFT code, by perturbation theory on a 3×3×3 mesh, with the cells as VASP had relaxed them. The ions' part of κ is VASP's, with Born charges from a finite field at one k-point. The spectrum is VASP's, of independent electrons on a 3×3×3 mesh, with the empty bands raised by HSE06's shift. Tauc's line is fitted where α is 30,000 to 200,000 per cm, and no gap is given where it ends well below the cells' lowest transitions. The index is at 633 nm, from our DFT code's ε∞, with that spectrum's dispersion.", "check_against_measurements": {"summary": "Against measurements on dense films and bulk glasses of oxides and oxynitrides, this method's mean error, and its root-mean-square error in a change, were: density 1% low and 5% (45 cases); Young's modulus 18% low and 21% (29 cases); index 1% high and 3% (34 cases); dielectric constant κ 3% low and 37% (76 cases); Tauc gap 13% low and 23% (31 cases, and 1 with no value). Over amorphous materials of all sorts, they were 1% high and 2% for 50 bond lengths, and 1% high and 13% for 53 coordination numbers. No formation energy or thermal conductivity was compared. Those cases had ε∞ from VASP's finite field at one k-point, so the index and κ with our DFT code's ε∞ haven't been compared with measurements.", "properties": {"density": {"bar": "met", "least_change_taken_as_resolved": "12%"}, "Young's modulus": {"bar": "missed, with an error in a change of 21% (23% among films), against a bar of 11% and 64% for predicting no change", "least_change_taken_as_resolved": "26%"}, "refractive index": {"bar": "missed, with an error in a change of 4.1% among films, against a bar of 3.5% and 19% for predicting no change", "least_change_taken_as_resolved": "7%"}, "dielectric constant κ": {"bar": "missed, with an error in a change of 37% (45% among films), against a bar of 15% and 90% for predicting no change", "least_change_taken_as_resolved": "57%"}, "mean bond length": {"bar": "missed, with an error in a change of 2.7% among films, against a bar of 2% and 22% for predicting no change", "least_change_taken_as_resolved": "4%"}, "mean coordination number": {"bar": "missed, with an error in a change of 13% (15% among films), against a bar of 10% and 69% for predicting no change", "least_change_taken_as_resolved": "17%"}}}, "atoms_in_the_cell": {"Ga": 13, "In": 11, "O": 64, "Sn": 14}, "density_g_per_cm3": 6.241, "youngs_modulus_gpa": 107.545, "mean_coordination": 5.342, "mean_bond_length_angstrom": 2.046, "formation_energy_ev_per_atom": -1.83, "static_dielectric_constant": 14.02, "refractive_index": 2.077, "bulk_modulus_gpa": 104.348, "shear_modulus_gpa": 40.485, "electronic_dielectric_constant": 4.12, "hse06_gap_between_levels_at_gamma_ev": 2.426, "failures": [], "structure_from_the_learned_potential": {"cubic_cell_side_angstrom": 10.9, "positions_angstrom": {"Ga": [[1.216, 3.115, 3.316], [4.411, 4.125, 3.676], [9.718, 3.324, 5.754], [6.613, 9.841, 2.08], [4.41, 0.82, 1.082], [6.688, 0.577, 9.836], [6.576, 9.774, 4.984], [5.267, 7.495, 10.51], [9.256, 4.148, 2.863], [6.191, 4.803, 6.205], [8.307, 8.663, 10.55], [6.83, 2.732, 1.21], [2.077, 5.618, 1.56]], "In": [[2.179, 4.094, 6.438], [8.678, 6.715, 4.765], [3.081, 8.758, 2.072], [5.258, 7.261, 4.073], [6.344, 8.488, 7.759], [0.733, 10.197, 5.127], [0.365, 7.957, 10.485], [9.163, 9.79, 7.92], [9.863, 9.119, 2.588], [1.246, 6.768, 4.106], [0.519, 1.441, 7.996]], "O": [[2.135, 4.502, 0.116], [5.192, 8.865, 2.694], [4.046, 6.093, 10.572], [2.742, 3.622, 4.419], [3.689, 0.705, 10.317], [7.158, 10.865, 3.561], [7.221, 8.122, 4.287], [4.142, 8.838, 0.151], [2.847, 10.567, 5.185], [1.793, 8.406, 6.145], [9.503, 7.318, 0.478], [3.32, 0.057, 2.261], [9.169, 4.711, 4.713], [4.92, 2.562, 1.259], [6.921, 7.351, 0.288], [3.821, 5.023, 2.163], [8.44, 1.882, 5.429], [8.183, 7.875, 8.607], [10.146, 0.36, 2.006], [9.915, 7.382, 6.606], [3.178, 7.289, 3.623], [8.239, 1.169, 8.184], [10.69, 6.405, 8.967], [4.45, 3.667, 9.351], [8.285, 5.69, 2.564], [10.299, 7.505, 3.742], [7.355, 2.217, 10.409], [5.055, 2.448, 3.927], [7.048, 9.755, 9.537], [7.367, 6.194, 6.545], [5.567, 1.084, 8.394], [1.667, 1.346, 3.872], [5.556, 6.849, 8.742], [9.349, 4.165, 7.432], [1.157, 9.492, 3.062], [10.191, 2.423, 9.528], [0.498, 2.739, 6.339], [1.802, 8.237, 8.965], [10.816, 10.651, 7.04], [1.834, 2.516, 9.178], [9.889, 9.515, 9.841], [0.969, 4.959, 2.88], [6.754, 3.309, 7.172], [8.126, 5.04, 9.546], [10.308, 2.751, 3.691], [2.19, 5.475, 8.112], [7.438, 10.025, 6.651], [1.338, 2.331, 1.471], [2.541, 0.073, 8.042], [5.127, 8.561, 5.84], [1.534, 9.971, 0.345], [8.215, 9.415, 1.397], [4.417, 5.057, 6.672], [1.647, 7.335, 1.227], [4.388, 9.201, 8.36], [5.71, 5.232, 4.391], [8.014, 2.614, 2.552], [6.459, 4.531, 0.805], [1.042, 5.724, 5.838], [9.85, 4.221, 0.9], [3.394, 2.346, 6.692], [5.372, 0.382, 5.66], [9.689, 10.295, 4.433], [6.147, 0.292, 0.854]], "Sn": [[0.95, 7.022, 7.427], [4.086, 5.538, 8.552], [8.205, 5.745, 0.596], [3.464, 9.479, 6.662], [3.607, 1.472, 4.817], [8.94, 1.086, 3.574], [3.695, 1.832, 8.623], [8.364, 3.112, 8.87], [8.92, 6.138, 7.953], [4.437, 4.278, 0.4], [1.27, 0.36, 1.987], [2.908, 9.78, 9.735], [0.549, 3.324, 10.782], [6.848, 1.323, 6.697]]}}, "structure_relaxed_by_dft": {"cubic_cell_side_angstrom": 10.891, "positions_angstrom": {"Ga": [[1.224, 3.117, 3.323], [4.422, 4.157, 3.681], [9.736, 3.309, 5.752], [6.627, 9.837, 2.075], [4.416, 0.795, 1.066], [6.788, 0.584, 9.744], [6.592, 9.772, 5.005], [5.255, 7.544, 10.494], [9.271, 4.114, 2.826], [6.215, 4.809, 6.181], [8.284, 8.65, 10.503], [6.761, 2.617, 1.245], [2.073, 5.646, 1.601]], "In": [[2.167, 4.062, 6.453], [8.552, 6.624, 4.578], [3.054, 8.757, 2.085], [5.201, 7.304, 4.078], [6.314, 8.589, 7.81], [0.79, 10.39, 5.039], [0.334, 7.938, 10.475], [9.373, 9.428, 7.65], [9.853, 9.121, 2.61], [1.203, 6.79, 4.191], [0.487, 1.409, 8.038]], "O": [[2.136, 4.528, 0.143], [5.169, 8.871, 2.657], [4.071, 6.092, 10.552], [2.755, 3.608, 4.42], [3.687, 0.693, 10.299], [7.175, 10.849, 3.568], [7.186, 8.135, 4.241], [4.08, 8.849, 0.162], [2.916, 10.542, 5.156], [1.832, 8.33, 6.134], [9.463, 7.284, 0.45], [3.288, 0.049, 2.235], [9.219, 4.691, 4.679], [4.819, 2.565, 1.313], [6.886, 7.333, 0.328], [3.829, 5.068, 2.176], [8.452, 1.87, 5.448], [8.118, 7.835, 8.601], [10.127, 0.371, 2.005], [9.983, 7.535, 6.709], [3.133, 7.284, 3.632], [8.191, 1.176, 8.243], [10.692, 6.32, 8.965], [4.459, 3.65, 9.362], [8.245, 5.666, 2.569], [10.246, 7.492, 3.764], [7.32, 2.245, 10.402], [5.114, 2.492, 3.978], [6.847, 9.674, 9.678], [7.45, 6.17, 6.465], [5.56, 1.057, 8.359], [1.675, 1.324, 3.88], [5.551, 6.887, 8.708], [9.353, 4.156, 7.431], [1.143, 9.498, 3.046], [10.172, 2.435, 9.543], [0.51, 2.697, 6.362], [1.778, 8.23, 8.958], [10.851, 10.671, 6.952], [1.835, 2.52, 9.176], [9.865, 9.448, 9.695], [0.956, 4.975, 2.92], [6.756, 3.318, 7.168], [8.089, 5.048, 9.528], [10.316, 2.708, 3.702], [2.237, 5.455, 8.115], [7.49, 10.004, 6.666], [1.321, 2.35, 1.469], [2.51, 0.08, 8.027], [5.127, 8.576, 5.856], [1.447, 10.013, 0.286], [8.234, 9.414, 1.372], [4.438, 5.051, 6.661], [1.632, 7.357, 1.206], [4.337, 9.197, 8.368], [5.722, 5.285, 4.381], [8.008, 2.605, 2.559], [6.452, 4.471, 0.828], [0.972, 5.676, 5.884], [9.838, 4.231, 0.903], [3.412, 2.336, 6.685], [5.416, 0.397, 5.642], [9.694, 10.301, 4.44], [6.207, 0.41, 0.933]], "Sn": [[0.998, 6.983, 7.464], [4.135, 5.521, 8.551], [8.146, 5.727, 0.595], [3.429, 9.442, 6.661], [3.666, 1.475, 4.825], [8.926, 1.087, 3.577], [3.7, 1.826, 8.618], [8.344, 3.129, 8.881], [8.922, 6.126, 7.934], [4.441, 4.29, 0.42], [1.252, 0.374, 1.935], [2.865, 9.787, 9.724], [0.56, 3.36, 10.761], [6.873, 1.327, 6.699]]}}, "run_times": ["melt and quench on the learned potential PET-MAD-S 1.6, 6 runs (102 atoms): 2,312 to 3,152 s each on 16 vCPUs (AMD EPYC, Intel Xeon).", "r²SCAN response to a field in our DFT code, 4 runs (102 atoms): 27 to 35 s each on one H100."]}